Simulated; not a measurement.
{"film": "Mo", "face": "Mo(321)", "precursor": "Mo(PhEt)2", "co_reactants": ["HCOOH"], "abbreviations": {"PhEt": "ethylbenzene, C8H10"}, "about": "A calculated cycle of thermal atomic layer deposition (ALD), in growth on one face of the film itself, so it says nothing of nucleation on another material. Its values are calculated, and use a measurement only where they say so. The precursor and the process may never have been tried, and volatility wasn't calculated. * marks an adsorbed species, (g) a gas and (s) a solid. Formulas show which atoms are joined, and no multiple bonds.", "caveat": "In rev-vdW-DF2's tests of this slab with Cl, CO and an adatom, a finer k-mesh than the energies' moved an energy of adsorption by up to 0.02 eV (0.9%), a wider cell (where the site was the same) by 0.010 eV (0.5%), and more held layers by 0.007 eV (0.4%), where the percentages are of those energies' mean size.", "series": ["Thermal ALD on Mo(321) with HCOOH, in which the metal's precursor changes", "Thermal ALD on Mo(321) from Mo(PhEt)2, in which the co-reactant changes", "Thermal ALD from Mo(PhEt)2 and HCOOH, in which the film or its face changes"], "conditions": "Mo(PhEt)2 at 10 Pa for 2 s, then HCOOH at 100 Pa for 10 s, each followed by 5 s in vacuum.", "method": {"slab": "The slab was cut from the crystal at rev-vdW-DF2's lattice (a = 3.149 Å), and is 8.2 Å thick, with its lowest 45% of atoms held. It has narrow (110) terraces, between close-packed steps.", "dft": "Plane-wave PAW DFT in our DFT code. Each adsorbed fragment and each step was calculated alone on a slab about 11 to 14 Å wide. Learned potentials proposed poses and paths, and rev-vdW-DF2 gave the structures and the adsorbates' harmonic vibrations. r²SCAN+rVV10, optB88-vdW and RPBE are single points on those. optB88-vdW is close kin to rev-vdW-DF2, so their agreement shows little. RPBE has no dispersion, and can leave a molecule unbound on those structures, which acts as a false barrier to its landing, so its kinetics means little for bulky precursors.", "network": "The steps were listed by rule: the loss of each ligand, the scissions of small fragments, chosen transfers of H and of ligands, and the ways to volatile products. A step outside that list may be faster. A metal complex or silane that any of our cycles doses is taken only in the pose in which it lands, even where a step makes it on the face. Some have a form that is lower by 0.2 to about 2 eV, so such a step can be far too slow. A larger ligand breaks down only by the one or two routes that a rough search with the learned potential PET-MAD found easiest, and takes H in one order. That choice matters: for one Ru precursor, adding other cycles' carbon fragments cut the growth 7 to 600 times, and the precursor's own deposition thousands of times.", "rates": "Harmonic transition-state theory, on the adsorbates' own modes less a saddle's lowest, with those under 50 cm⁻¹ raised to that, and ideal gases with their full entropy. There's no tunnelling, and equivalent paths count once. Diffusion and a molecule's landing in its adsorbed state are assumed to have no barrier. An atom joins or leaves a solid, with no barrier, as a bare adatom. On a flat face a lone one usually lies well above the solid, so the last ligand may leave more easily at a real step or island. A metal atom can also do so with one of the face's O, as at a kink, and in a further run with one halogen. Either can give etching, which may or may not be real. Where DFT's layers of a compound film's own elements, or of Al or Zn, gather into islands, atoms also pass straight between those and the solids, which can speed etching as well as growth, though a step's values are a lone adatom's. Other atoms first have to leave theirs.", "simulation": "Our own mean-field rate equations, with 15 sites a nm² and nothing fitted to measurements, ran from the clean face for up to 100 cycles. Residues can go on building up for thousands, so even a growth that isn't marked as still changing may later fall, or stop. By-products never return, one with a metal, Si or B but no C or H leaves no faster than its vapour pressure in that functional allows (where it isn't also a reactant, and the calculated solids and 100 Pa of O2 can make it up; RPBE's is often many powers of ten above the others', and can give false etching), and the face keeps its structure. In a cycle, residues stay on top and block the face, and a solid that their chemical potentials favour is only noted. The precursor was also run by itself, on the steps that all its cycles on this face share, and once more with its metal's carbides, nitrides, oxides and phosphides free to grow and one atomic layer of the film within reach. Any carbon of its own can also become graphite, with no barrier, in a third such run, and in no other. In those three its own O, and its N except on a nitride, are crowded as its other fragments are. No other solid has a surface of its own, so the model can miss the growth of an oxide that ends a real window. The cycles ended sooner only where they repeated exactly, or were very slow to integrate. Any others are marked as still changing if their deposit varied by over 5% plus 0.005 atoms a nm² in the last 30, unless they swing. A swing's mean can depend on the time steps. Bare foreign adatoms that are under 1e-20 a site name no solid, unless the face also holds islands of them, or bare carbon chains.", "crowding": "A fragment's binding weakens as in DFT's layers of it, or of one with the same two or more atoms other than H, and steeply beyond the densest, which a small cell can make too sharp for a large ligand. Any other, and NH3, is raised by the layer's spreading pressure times its van der Waals footprint, and if it's volatile by at most its binding. Any attraction in DFT's layers is left out, unless single atoms gather into islands. A gas with a calculated vapour pressure counts as volatile above 1e-4 Pa, a sharp switch that can itself start or stop the growth. Only this cycle's own layers lend their curves, so another cycle on this face may crowd the same fragment differently. A molecule that may lie on top of the layer takes almost no room, so one that evaporates slowly can pile up past a layer. A metal complex's saddle is raised as its reactants are, and any other by the mean of its two sides. There are no hydrogen bonds between unlike species, so NH3 and H2O are hindered too much. In 5678 of our rev-vdW-DF2 calculations of a fragment or a saddle in a layer of another, made after this rule was chosen, the mean rise was 0.52 eV, and 0.80 eV by this rule, whose mean error was 0.50 eV (77% of the rises' mean size). 40% of those layers were of O, CO, Cl or F, and 75% on pure metals. A full layer can jam, since a step's products need their whole size in it, which can give a false lack of growth. Growth can be very sensitive to those sizes: making one residue 7% smaller cut one cycle's a hundredfold, and giving fragments that differ only in H their own sizes, in place of one, moved some onsets by over 200 K, in several functionals alike. The model also assumes that H crowds only H, that bare metal atoms crowd only each other, that a co-reactant's own O, N, halogen, Si, B, Al or Zn species crowd only each other (but for O beside a halide or oxide precursor), and that all the rest crowd each other. In DFT's layers those groups do crowd each other. The assumption stands in for a real layer's defects and for reactions on top of it, so the groups' amounts can add up to more than a real face holds. One further run has a single group. Where a layer was calculated in two cells, and its lone fragment binds more strongly in the wider one than in the narrower, that gain is left out, as is any smaller repulsion."}, "checks_against_measurements": ["This model missed our pass mark against published processes (70% of each outcome right, and temperatures within 50 K, better than guessing their median and 75% in order). So did an earlier version, whose cases guided its changes. It ran at its own doses, on flat faces, and is fitted to no case, but wasn't built blind to any. Growth counted, self-limited or not, at any temperature that the paper tried, unless one foreign solid stayed favoured. The figures are rev-vdW-DF2's. Its new cases are too few for a pass. Of 6 processes that grew the metal, it grew it in 3, but all of those are just old cases with one more dose. In 6 that grew an oxide or a nitride, it grew no metal, but nothing else either. For 7 precursors, its temperatures of decomposition were a mean 219 K from the published ones (42% of the absolute temperature; +162 K with its sign), or 120 K (23%; +40 K) if their carbon can become graphite, against 85 K for guessing their median. Many of the published ones are only upper bounds, and one is disputed. On the old cases, which are no test of the changes, it grew the metal in 19 of the 24 that did (RPBE in 4, and rev-vdW-DF2 in 2 if every adsorbate crowds every other), and wrongly in 3 of the 11 that didn't. It was off by 78 K (16%; +58 K) in 18 lowest reported temperatures of growth, against 47 K for guessing, and by 267 K (50%; +255 K) in 8 of decomposition, or 126 K (24%; +37 K) with graphite, against 86 K. Temperatures outside 50 to 650 °C count as those ends, and without graphite 9 of the 15 precursors didn't decompose below 650 °C. Most of the processes that grew the metal burn the ligands of Ru, Rh or Ir, and none confirms the model's growth from a chloride, or of a silicide or an aluminide.", "Against the tabulated enthalpies of 26 whole reactions of 12 precursors (halides, carbonyls and RuO₄), for each molecule of precursor, the mean absolute error was 1.57 eV (47% of the mean size) in rev-vdW-DF2, 1.59 (47%) in r²SCAN+rVV10, 1.94 (57%) in optB88-vdW and 1.76 (52%) in RPBE. Every one was too far uphill in every method, so the methods' spread doesn't show this error. VASP repeated three of them in all but RPBE, and was a further 0.05 to 0.36 eV uphill (2% to 13% of the error). In rev-vdW-DF2, 93 differences between them of over 0.3 eV (5.1 on average) were 15% off, and 95% had the right sign. So rev-vdW-DF2 missed our pass mark (0.5 eV and 15%). For 3 that burn two precursors' ligands, the mean absolute error was 5.53 eV (8.9% of the mean size) in rev-vdW-DF2, 4.46 (7.1%) in r²SCAN+rVV10, 5.67 (9.1%) in optB88-vdW and 4.88 (7.8%) in RPBE. So rev-vdW-DF2 missed our pass mark (the same).", "Against 15 barriers of small molecules on Ru, Rh, Ir and NiAl, derived from measurements (three are those of functionals that match molecular beams, one of them RPBE), the mean absolute error was 0.41 eV (46% of the mean size) in rev-vdW-DF2, 0.50 (55%) in r²SCAN+rVV10, 0.35 (39%) in optB88-vdW and 0.16 (18%) in RPBE. On average rev-vdW-DF2 put the 7 from the gas 0.56 eV (77%) too low, the 5 splittings on the surface 0.29 eV (31%) too low and the 3 recombinations 0.28 eV (22%) too high. In rev-vdW-DF2, 29 differences between them of over 0.2 eV (0.87 on average) were 58% off, and 86% had the right sign. So rev-vdW-DF2 missed our pass mark (0.2 eV and 25%, with differences under 50% off and 85% right in sign). RPBE met it. Trends between faces are barely tested. No measured case had a halogen, a precursor or a large ligand, or was on Mo or a silicide.", "Against 9 binding energies of H, O and small molecules on Ru, Rh and Ir, derived from measurements, the mean absolute error was 0.33 eV (29% of the mean size) in rev-vdW-DF2, 0.49 (43%) in r²SCAN+rVV10, 0.33 (29%) in optB88-vdW and 0.29 (25%) in RPBE. In rev-vdW-DF2, all of them were too strong. RPBE's error is mostly that of NH₃ and two alkanes, which it binds too weakly or not at all. In rev-vdW-DF2, 7 differences between them of over 0.2 eV (0.61 on average) were 25% off, and 100% had the right sign. So rev-vdW-DF2 missed our pass mark (0.2 eV and 25%, with differences under 50% off and 85% right in sign). Trends between faces are barely tested. No measured case had a halogen, a precursor or a large ligand, or was on Mo or a compound."], "this_network": {"fragments": 59, "steps": {"with a saddle": 83, "with no saddle on their lowest proposed path": 3, "with an estimated top": 1}, "layers": 12}, "how_steps_are_given": "All are for the bare face, and count from reactants that lie apart, so crowding changes them. A rate is the constant times each reactant's coverage, and a landing's is for one site at its dose's pressure. The bonds and the prefactor are rev-vdW-DF2's, and the prefactor goes with the electronic barrier at 300 °C. The lists of fastest steps rank only scissions, chosen transfers and desorption, and not additions or most other reverse steps, which may be faster.", "cycle": {"simulation": "rev-vdW-DF2's at 375 °C", "outcome": "self-limited growth", "its last cycle's balance for each Mo atom, to two figures, without traces but with side reactions, which an endless supply of gas can make huge": "Mo(PhEt)2(g) + 4.3e+06 HCOOH(g) → Mo(s) + 0.67 PhEt(g) + 0.73 cyclo[C(CHCH2)CHCHCHCHCH](g) + 4.3e+06 CO2(g) + 10 CO(g) + 4.3e+06 H2(g) + 0.44 H2O(g)", "doubt": "On a real face they may stay, or react in another way.", "route": "One closed route along that cycle's net flows, for one unit of Mo. Others run beside it, so its net reaction needn't be the balance.", "net": {"reaction": "Mo(PhEt)2(g) + 8 HCOOH(g) → Mo(s) + PhEt(g) + 16 CO(g) + 13 H2(g)", "electronic energy, and free energy at 200, 300 and 400 °C with each gas at 1 bar, in eV": {"rev-vdW-DF2": [19.44, 1.89, -1.06, -4.03], "r²SCAN+rVV10": [21.19, 3.64, 0.69, -2.28], "optB88-vdW": [18.01, 0.46, -2.49, -5.45], "RPBE": [16.09, -1.47, -4.42, -7.38]}, "agreement": "The functionals disagree on the sign at 300 °C, where they differ by up to 5.11 eV, or 236% of its mean size.", "by_other_methods": {"about": "Enthalpy at 298 K, partly from measurement. The gases and the solid's free atoms are in each method, in Gaussians, with rev-vdW-DF2's vibrations. The atoms condense by their elements' measured enthalpies of sublimation (CRC Handbook, 2000), and a compound forms from its elements in rev-vdW-DF2. It has no spin–orbit coupling, whose lowering of a heavy atom would put deposition further downhill. No rate or simulation uses it. Against the tabulated enthalpies of 12 reductions of gaseous halides and oxides by H₂, the mean absolute error was 0.46 eV (20% of the mean size) in ωB97M-V, 0.55 (23%) in ωB97M(2) and 0.35 (15%) in CCSD(T). So ωB97M-V missed our pass mark (0.5 eV and 15%). On the 26 reactions by which the slabs' methods were checked, the mean absolute error was 0.72 eV (21% of the mean size) in ωB97M-V, 0.85 (25%) in ωB97M(2) and 0.32 (9.4%) in CCSD(T). On the 3 that burn ligands, the mean absolute error was 1.68 eV (2.7% of the mean size) in ωB97M-V, 1.68 (2.7%) in ωB97M(2) and 0.32 (2.1%) in CCSD(T) (on the 1 that gave a value). No scored case had Rh or Ir.", "enthalpy_at_25_°C_eV": {"CCSD(T)": 10.88, "ωB97M-V": 11.61, "ωB97M(2)": 11.92}}}, "doses": [{"dose": "Mo(PhEt)2", "sum": "Mo(PhEt)2(g) + 4 O* → Mo(s) + PhEt(g) + 4 CO(g) + 5 H2(g) + 4 C*", "steps": [{"step": "Mo(PhEt)2(g) → Mo(PhEt)2*", "rev-vdW-DF2": [-5.75, 0.0, 3.7, 3.6, 3.6], "r²SCAN+rVV10": [-6.38, 0.0, 3.7, 3.6, 3.6], "optB88-vdW": [-5.53, 0.0, 3.7, 3.6, 3.6], "RPBE": [-2.89, 0.0, 3.7, 3.6, 3.6]}, {"step": "Mo(PhEt)2* → Mo(PhEt)* + PhEt*", "rev-vdW-DF2": [-0.47, 0.33, 9.3, 10.0, 10.4], "r²SCAN+rVV10": [-0.58, 0.38, 8.8, 9.6, 10.1], "optB88-vdW": [-0.36, 0.26, 10.0, 10.6, 10.9], "RPBE": [-0.09, 0.27, 9.9, 10.5, 10.9], "bonds_at_the_saddle": "Mo–C 3.25 Å", "log10_prefactor": 12.9}, {"step": "Mo(PhEt)* → Mo(cyclo[C(CHCH3)CHCHCHCHCH])* + H*", "rev-vdW-DF2": [-0.58, 0.34, 10.0, 10.6, 11.0], "r²SCAN+rVV10": [-0.63, 0.43, 9.1, 9.8, 10.4], "optB88-vdW": [-0.69, 0.27, 10.7, 11.2, 11.5], "RPBE": [-0.88, 0.1, 12.5, 12.7, 12.8], "bonds_at_the_saddle": "C–H 1.49 Å", "log10_prefactor": 13.6}, {"step": "Mo(cyclo[C(CHCH3)CHCHCHCHCH])* → Mo* + cyclo[C(CHCH3)CHCHCHCHCH]*", "note": "Its lowest proposed path had no saddle. Any further barrier is the height of a pose on that path over the lowest one.", "rev-vdW-DF2": [-0.19, 10.9, 11.2, 11.4], "r²SCAN+rVV10": [-0.25, 0.2, 11.1, 11.4, 11.6], "optB88-vdW": [-0.11, 0.29, 10.2, 10.6, 10.9], "RPBE": [0.05, 0.45, 8.4, 9.2, 9.7], "log10_prefactor": 13.1}, {"step": "PhEt* → PhEt(g)", "rev-vdW-DF2": [2.62, 2.62, -10.0, -5.0, -1.6], "r²SCAN+rVV10": [3.01, 3.01, -14.1, -8.4, -4.5], "optB88-vdW": [2.41, 2.41, -7.8, -3.2, 0.0], "RPBE": [0.84, 0.84, 9.0, 10.7, 11.8], "log10_prefactor": 18.0}, {"step": "cyclo[C(CHCH3)CHCHCHCHCH]* → cyclo[C(CHCH2)CHCHCHCHCH]* + H*", "rev-vdW-DF2": [-0.49, 0.36, 10.1, 10.5, 10.9], "r²SCAN+rVV10": [-0.61, 0.34, 10.3, 10.7, 11.0], "optB88-vdW": [-0.43, 0.42, 9.4, 10.0, 10.4], "RPBE": [-0.31, 0.41, 9.5, 10.1, 10.5], "bonds_at_the_saddle": "C–H 1.48 Å", "log10_prefactor": 13.7}, {"step": "cyclo[C(CHCH2)CHCHCHCHCH]* → cyclo[C(CHCH)CHCHCHCHCH]* + H*", "rev-vdW-DF2": [-0.24, 0.84, 6.2, 7.5, 8.4], "r²SCAN+rVV10": [-0.31, 0.88, 5.8, 7.2, 8.1], "optB88-vdW": [-0.19, 0.97, 4.9, 6.4, 7.4], "RPBE": [-0.16, 1.17, 2.8, 4.6, 5.9], "bonds_at_the_saddle": "C–H 1.72 Å", "log10_prefactor": 14.9}, {"step": "cyclo[C(CHCH)CHCHCHCHCH]* → cyclo[C(CHCH)CCHCHCHCH]* + H*", "rev-vdW-DF2": [-0.2, 0.78, 6.3, 7.4, 8.2], "r²SCAN+rVV10": [-0.21, 0.84, 5.6, 6.9, 7.8], "optB88-vdW": [-0.09, 0.94, 4.6, 6.0, 7.0], "RPBE": [0.13, 1.14, 2.4, 4.3, 5.6], "bonds_at_the_saddle": "C–H 1.62 Å", "log10_prefactor": 14.3}, {"step": "cyclo[C(CHCH)CCHCHCHCH]* → cyclo[C(CHCH)CCCHCHCH]* + H*", "rev-vdW-DF2": [-0.97, 0.15, 12.4, 12.6, 12.7], "r²SCAN+rVV10": [-1.05, 0.16, 12.4, 12.5, 12.7], "optB88-vdW": [-0.99, 0.18, 12.1, 12.3, 12.5], "RPBE": [-1.05, 0.16, 12.4, 12.6, 12.7], "bonds_at_the_saddle": "C–H 1.44 Å", "log10_prefactor": 13.9}, {"step": "cyclo[C(CHCH)CCCHCHCH]* → cyclo[C(CHC)CCCHCHCH]* + H*", "rev-vdW-DF2": [-0.5, 0.44, 9.8, 10.4, 10.9], "r²SCAN+rVV10": [-0.57, 0.49, 9.3, 10.0, 10.6], "optB88-vdW": [-0.52, 0.46, 9.6, 10.3, 10.8], "RPBE": [-0.54, 0.47, 9.5, 10.2, 10.7], "bonds_at_the_saddle": "C–H 1.68 Å", "log10_prefactor": 14.3}, {"step": "cyclo[C(CHC)CCCHCHCH]* → cyclo[C(CC)CCCHCHCH]* + H*", "rev-vdW-DF2": [-0.19, 1.03, 3.6, 5.3, 6.5], "r²SCAN+rVV10": [-0.28, 1.06, 3.2, 5.0, 6.2], "optB88-vdW": [-0.2, 1.04, 3.4, 5.2, 6.4], "RPBE": [-0.18, 1.07, 3.0, 4.9, 6.1], "bonds_at_the_saddle": "C–H 1.68 Å", "log10_prefactor": 14.3}, {"step": "cyclo[C(CC)CCCHCHCH]* → CCHCHCHC(C)CC*", "rev-vdW-DF2": [0.15, 0.88, 4.9, 6.4, 7.5], "r²SCAN+rVV10": [0.03, 0.86, 5.1, 6.6, 7.7], "optB88-vdW": [0.21, 0.97, 4.0, 5.7, 6.9], "RPBE": [0.88, 4.9, 6.4, 7.5], "bonds_at_the_saddle": "C–C 2.07 Å", "log10_prefactor": 14.2}, {"step": "CCHCHCHC(C)CC* → CCHCHCHCC* + C2*", "rev-vdW-DF2": [-0.79, 0.34, 9.9, 10.5, 11.0], "r²SCAN+rVV10": [-0.86, 0.36, 9.7, 10.3, 10.8], "optB88-vdW": [-0.79, 0.35, 9.8, 10.4, 10.9], "RPBE": [-0.87, 0.34, 9.8, 10.5, 10.9], "bonds_at_the_saddle": "C–C 1.95 Å", "log10_prefactor": 13.5}, {"step": "CCHCHCHCC* → CCCHCHCC* + H*", "rev-vdW-DF2": [-0.13, 0.95, 4.9, 6.4, 7.4], "r²SCAN+rVV10": [-0.28, 1.01, 4.2, 5.8, 7.0], "optB88-vdW": [-0.16, 1.0, 4.4, 5.9, 7.1], "RPBE": [-0.32, 1.06, 3.7, 5.4, 6.6], "bonds_at_the_saddle": "C–H 1.71 Å", "log10_prefactor": 14.7}, {"step": "CCCHCHCC* → CCCHCCC* + H*", "rev-vdW-DF2": [0.08, 1.0, 3.7, 5.3, 6.5], "r²SCAN+rVV10": [0.0, 1.02, 3.5, 5.2, 6.3], "optB88-vdW": [0.1, 1.1, 2.7, 4.5, 5.7], "RPBE": [0.23, 1.23, 1.3, 3.4, 4.8], "bonds_at_the_saddle": "C–H 1.52 Å", "log10_prefactor": 14.2}, {"step": "CCCHCCC* → CHCCC* + C2*", "rev-vdW-DF2": [-0.64, 0.66, 7.1, 8.1, 8.9], "r²SCAN+rVV10": [-0.7, 0.68, 6.9, 8.0, 8.8], "optB88-vdW": [-0.49, 0.84, 5.2, 6.6, 7.6], "RPBE": [-0.47, 0.85, 5.1, 6.5, 7.5], "bonds_at_the_saddle": "C–C 1.93 Å", "log10_prefactor": 14.0}, {"step": "CHCCC* → CHC* + C2*", "rev-vdW-DF2": [-0.75, 0.38, 9.3, 10.0, 10.5], "r²SCAN+rVV10": [-0.92, 0.38, 9.3, 10.0, 10.5], "optB88-vdW": [-0.83, 0.37, 9.4, 10.1, 10.5], "RPBE": [-0.84, 0.39, 9.2, 9.9, 10.4], "bonds_at_the_saddle": "C–C 1.95 Å", "log10_prefactor": 13.3}, {"step": "CHC* → C2* + H*", "rev-vdW-DF2": [-0.21, 0.73, 6.6, 7.7, 8.6], "r²SCAN+rVV10": [-0.31, 0.73, 6.5, 7.7, 8.5], "optB88-vdW": [-0.24, 0.76, 6.2, 7.4, 8.3], "RPBE": [-0.24, 0.77, 6.1, 7.3, 8.2], "bonds_at_the_saddle": "C–H 1.43 Å", "log10_prefactor": 14.1}, {"step": "C2* + O* → CCO*", "times": "4", "rev-vdW-DF2": [1.62, 1.89, -7.2, -3.7, -1.3], "r²SCAN+rVV10": [1.78, 2.08, -9.2, -5.4, -2.7], "optB88-vdW": [1.64, 1.9, -7.4, -3.8, -1.4], "RPBE": [1.56, 1.85, -6.9, -3.4, -1.0], "bonds_at_the_saddle": "C–O 1.71 Å", "log10_prefactor": 12.9}, {"step": "CCO* → CO* + C*", "times": "4", "rev-vdW-DF2": [0.04, 0.85, 4.3, 5.8, 6.9], "r²SCAN+rVV10": [0.06, 0.98, 2.9, 4.7, 6.0], "optB88-vdW": [0.04, 0.85, 4.3, 5.8, 6.9], "RPBE": [0.0, 0.85, 4.3, 5.9, 6.9], "bonds_at_the_saddle": "C–C 1.98 Å", "log10_prefactor": 13.3}, {"step": "CO* → CO(g)", "times": "4", "rev-vdW-DF2": [2.23, 2.23, -7.3, -3.2, -0.4], "r²SCAN+rVV10": [2.42, 2.42, -9.3, -4.9, -1.8], "optB88-vdW": [2.12, 2.12, -6.1, -2.3, 0.4], "RPBE": [1.59, 1.59, -0.5, 2.4, 4.4], "log10_prefactor": 16.4}, {"step": "2 H* → H2*", "times": "5", "rev-vdW-DF2": [1.09, 1.13, 1.6, 3.8, 5.3], "r²SCAN+rVV10": [1.22, 1.23, 0.1, 2.6, 4.3], "optB88-vdW": [1.1, 1.15, 1.4, 3.6, 5.1], "RPBE": [1.1, 1.13, 1.5, 3.7, 5.2], "bonds_at_the_saddle": "H–H 1.11 Å", "log10_prefactor": 13.7}, {"step": "H2* → H2(g)", "times": "5", "rev-vdW-DF2": [0.44, 0.44, 10.3, 11.0, 11.5], "r²SCAN+rVV10": [0.57, 0.57, 8.9, 9.9, 10.5], "optB88-vdW": [0.41, 0.41, 10.6, 11.3, 11.8], "RPBE": [0.27, 0.27, 12.1, 12.5, 12.8], "log10_prefactor": 14.9}, {"step": "Mo* → Mo(s)", "reaction_energy_eV": {"rev-vdW-DF2": -0.52, "r²SCAN+rVV10": -0.58, "optB88-vdW": -0.5, "RPBE": -0.5}}]}, {"dose": "HCOOH", "sum": "8 HCOOH(g) + 4 C* → 12 CO(g) + 8 H2(g) + 4 O*", "steps": [{"step": "HCOOH(g) → HCOOH*", "times": "8", "rev-vdW-DF2": [-1.76, 0.0, 5.1, 5.0, 5.0], "r²SCAN+rVV10": [-2.05, 0.0, 5.1, 5.0, 5.0], "optB88-vdW": [-1.76, 0.0, 5.1, 5.0, 5.0], "RPBE": [-1.07, 0.0, 5.1, 5.0, 5.0]}, {"step": "HCOOH* → HCOO* + H*", "times": "8", "rev-vdW-DF2": [-1.4, 0.6, 8.2, 9.0, 9.5], "r²SCAN+rVV10": [-1.49, 0.63, 7.9, 8.7, 9.3], "optB88-vdW": [-1.49, 0.69, 7.3, 8.2, 8.9], "RPBE": [-1.48, 1.07, 3.2, 4.9, 6.0], "bonds_at_the_saddle": "O–H 1.28 Å", "log10_prefactor": 14.3}, {"step": "HCOO* → HCO* + O*", "times": "8", "rev-vdW-DF2": [-1.2, 0.37, 9.1, 9.7, 10.1], "r²SCAN+rVV10": [-1.34, 0.39, 8.9, 9.5, 10.0], "optB88-vdW": [-1.14, 0.42, 8.7, 9.3, 9.8], "RPBE": [-0.81, 0.86, 3.9, 5.4, 6.4], "bonds_at_the_saddle": "O–C 1.73 Å", "log10_prefactor": 13.0}, {"step": "HCO* → CO* + H*", "times": "8", "rev-vdW-DF2": [-0.43, 0.56, 9.0, 9.8, 10.4], "r²SCAN+rVV10": [-0.46, 0.59, 8.7, 9.6, 10.2], "optB88-vdW": [-0.4, 0.64, 8.2, 9.1, 9.8], "RPBE": [-0.45, 0.64, 8.1, 9.1, 9.8], "bonds_at_the_saddle": "C–H 1.51 Å", "log10_prefactor": 14.8}, {"step": "C* + O* → CO*", "times": "4", "rev-vdW-DF2": [1.35, 1.9, -6.9, -3.4, -0.9], "r²SCAN+rVV10": [1.5, 2.06, -8.6, -4.8, -2.1], "optB88-vdW": [1.36, 1.9, -6.9, -3.4, -0.9], "RPBE": [1.21, 1.83, -6.2, -2.8, -0.4], "bonds_at_the_saddle": "C–O 1.81 Å", "log10_prefactor": 13.3}, {"step": "CO* → CO(g)", "times": "12", "values": "as above"}, {"step": "2 H* → H2*", "times": "8", "values": "as above"}, {"step": "H2* → H2(g)", "times": "8", "values": "as above"}]}]}, "competing_reactions": {"fastest_steps_of_each_reactant_and_ligand": {"Mo(PhEt)2*": [{"step": "Mo(PhEt)2* → Mo(PhEt)* + PhEt*", "values": "as above"}, {"step": "Mo(PhEt)2* → Mo(cyclo[C(CHCH3)CHCHCHCHCH])(PhEt)* + H*", "rev-vdW-DF2": [-0.76, 0.42, 9.4, 9.9, 10.3], "r²SCAN+rVV10": [-0.94, 0.43, 9.2, 9.8, 10.2], "optB88-vdW": [-0.68, 0.51, 8.4, 9.1, 9.6], "RPBE": [-0.1, 0.77, 5.7, 6.8, 7.7], "bonds_at_the_saddle": "C–H 1.57 Å", "log10_prefactor": 13.6}, {"step": "Mo(PhEt)2* → Mo(PhEt)2(g)", "rev-vdW-DF2": [5.75, 5.75, -44.2, -33.4, -25.8], "r²SCAN+rVV10": [6.38, 6.38, -50.9, -38.9, -30.5], "optB88-vdW": [5.53, 5.53, -41.9, -31.5, -24.2], "RPBE": [2.89, 2.89, -13.7, -8.2, -4.4], "log10_prefactor": 17.2}], "HCOOH*": [{"step": "HCOOH* → HCO* + OH*", "rev-vdW-DF2": [-1.83, 0.24, 10.8, 11.1, 11.4], "r²SCAN+rVV10": [-1.98, 0.25, 10.7, 11.0, 11.3], "optB88-vdW": [-1.85, 11.0, 11.3, 11.6], "RPBE": [-1.63, 0.52, 7.7, 8.6, 9.3], "bonds_at_the_saddle": "C–O 1.73 Å", "log10_prefactor": 13.2}, {"step": "HCOOH* → COOH* + H*", "rev-vdW-DF2": [-0.6, 0.31, 10.7, 11.1, 11.4], "r²SCAN+rVV10": [-0.69, 0.3, 10.9, 11.2, 11.5], "optB88-vdW": [-0.58, 0.37, 10.1, 10.6, 10.9], "RPBE": [-0.54, 0.45, 9.2, 9.9, 10.3], "bonds_at_the_saddle": "C–H 1.41 Å", "log10_prefactor": 13.8}, {"step": "HCOOH* → CHOH* + O*", "rev-vdW-DF2": [-1.11, 0.4, 8.9, 9.5, 10.0], "r²SCAN+rVV10": [-1.12, 0.44, 8.4, 9.1, 9.7], "optB88-vdW": [-1.1, 0.39, 8.9, 9.6, 10.0], "RPBE": [-0.76, 0.89, 3.6, 5.2, 6.3], "bonds_at_the_saddle": "O–C 1.80 Å", "log10_prefactor": 13.0}, {"step": "HCOOH* → HCOOH(g)", "rev-vdW-DF2": [1.76, 1.76, -1.1, 2.1, 4.2], "r²SCAN+rVV10": [2.05, 2.05, -4.2, -0.5, 2.1], "optB88-vdW": [1.76, 1.76, -1.1, 2.1, 4.2], "RPBE": [1.07, 1.07, 6.3, 8.2, 9.5], "log10_prefactor": 17.5}], "PhEt*": [{"step": "PhEt* → cyclo[C(CHCH3)CHCHCHCHCH]* + H*", "rev-vdW-DF2": [-0.94, 0.18, 11.9, 12.1, 12.3], "r²SCAN+rVV10": [-1.07, 0.19, 11.8, 12.0, 12.2], "optB88-vdW": [-0.92, 0.19, 11.9, 12.1, 12.2], "RPBE": [-0.8, 0.29, 10.8, 11.2, 11.5], "bonds_at_the_saddle": "C–H 1.44 Å", "log10_prefactor": 13.7}, {"step": "PhEt* → PhEt(g)", "values": "as above"}]}, "the_precursor_alone": {"gases_given_off_less_taken_up_per_nm2": {"H2(g)": 7.8, "Mo(PhEt)2(g)": -0.78}, "left_on_each_nm2": {"C2*": 5.0, "C*": 2.4}, "one_of_its_routes": "Mo(PhEt)2(g) → Mo(s) + 10 H2(g) + 8 C2*", "steps": [{"step": "Mo(PhEt)2(g) → Mo(PhEt)2*", "values": "as above"}, {"step": "Mo(PhEt)2* → Mo(PhEt)* + PhEt*", "values": "as above"}, {"step": "Mo(PhEt)* → Mo(cyclo[C(CHCH3)CHCHCHCHCH])* + H*", "values": "as above"}, {"step": "Mo(cyclo[C(CHCH3)CHCHCHCHCH])* → Mo* + cyclo[C(CHCH3)CHCHCHCHCH]*", "values": "as above"}, {"step": "PhEt* → cyclo[C(CHCH3)CHCHCHCHCH]* + H*", "values": "as above"}, {"step": "cyclo[C(CHCH3)CHCHCHCHCH]* → cyclo[C(CHCH2)CHCHCHCHCH]* + H*", "times": "2", "values": "as above"}, {"step": "cyclo[C(CHCH2)CHCHCHCHCH]* → cyclo[C(CHCH)CHCHCHCHCH]* + H*", "times": "2", "values": "as above"}, {"step": "cyclo[C(CHCH)CHCHCHCHCH]* → cyclo[C(CHCH)CCHCHCHCH]* + H*", "times": "2", "values": "as above"}, {"step": "cyclo[C(CHCH)CCHCHCHCH]* → cyclo[C(CHCH)CCCHCHCH]* + H*", "times": "2", "values": "as above"}, {"step": "cyclo[C(CHCH)CCCHCHCH]* → cyclo[C(CHC)CCCHCHCH]* + H*", "times": "2", "values": "as above"}, {"step": "cyclo[C(CHC)CCCHCHCH]* → cyclo[C(CC)CCCHCHCH]* + H*", "times": "2", "values": "as above"}, {"step": "cyclo[C(CC)CCCHCHCH]* → CCHCHCHC(C)CC*", "times": "2", "values": "as above"}, {"step": "CCHCHCHC(C)CC* → CCHCHCHCC* + C2*", "times": "2", "values": "as above"}, {"step": "CCHCHCHCC* → CCCHCHCC* + H*", "times": "2", "values": "as above"}, {"step": "CCCHCHCC* → CCCHCCC* + H*", "times": "2", "values": "as above"}, {"step": "CCCHCCC* → CHCCC* + C2*", "times": "2", "values": "as above"}, {"step": "CHCCC* → CHC* + C2*", "times": "2", "values": "as above"}, {"step": "CHC* → C2* + H*", "times": "2", "values": "as above"}, {"step": "2 H* → H2*", "times": "10", "values": "as above"}, {"step": "H2* → H2(g)", "times": "10", "values": "as above"}, {"step": "Mo* → Mo(s)", "values": "as above"}]}, "by_thermodynamics": {"about": "Each reactant's most favourable overall reaction by itself or with the film, whatever its rate, among the calculated solids and this network's gases, by rev-vdW-DF2's free energy at 300 °C.", "Mo(PhEt)2": {"reaction": "31 Mo(s) + Mo(PhEt)2(g) → 16 Mo2C(s) + 10 H2(g)", "electronic energy, and free energy at 200, 300 and 400 °C with each gas at 1 bar, in eV": {"rev-vdW-DF2": [-8.81, -16.41, -17.45, -18.54], "r²SCAN+rVV10": [-7.02, -14.62, -15.66, -16.75], "optB88-vdW": [-8.04, -15.63, -16.67, -17.76], "RPBE": [-4.61, -12.21, -13.25, -14.34]}, "agreement": "The functionals agree on the sign at 300 °C, where they differ by up to 4.20 eV, or 27% of its mean size."}, "HCOOH": {"reaction": "3 Mo(s) + HCOOH(g) → Mo2C(s) + MoO2(s) + H2(g)", "electronic energy, and free energy at 200, 300 and 400 °C with each gas at 1 bar, in eV": {"rev-vdW-DF2": [-2.92, -2.76, -2.68, -2.61], "r²SCAN+rVV10": [-3.05, -2.89, -2.81, -2.74], "optB88-vdW": [-3.18, -3.03, -2.95, -2.87], "RPBE": [-1.71, -1.56, -1.48, -1.4]}, "agreement": "The functionals agree on the sign at 300 °C, where they differ by up to 1.47 eV, or 59% of its mean size."}}, "decomposition_in_the_gas": {"method": "Single points in Gaussian bases in our DFT code, on PBE0-D3(BJ) structures, for the single steps that a search with the learned potential OrbMol-v2 found likeliest. Saddles have transition-state theory's rates, and bonds that break without one a ceiling, from rejoining at every collision. The rates are for 10 Pa of the vapour in 100 Pa of N2, and are forward ones alone, so less is lost where the products rejoin. Surfaces, chains and routes of several steps aren't counted, and can be far faster. Against 5 measured rates of silanes' and aluminium alkyls' eliminations at high pressure, the rates were off by a mean factor of 18.1 in ωB97M-V, 19.8 in PBE0-D3(BJ) and 86.0 in r²SCAN-D4. As free-energy barriers, in ωB97M-V, 8 differences between them of over 0.2 eV (0.68 on average) were 29% off, and 100% had the right sign. So ωB97M-V missed our pass mark (tenfold, with differences under 50% off and 85% right in sign). No transition metal's rate was checked, nor the slowing at low pressure. These rates aren't in the simulation.", "Mo(PhEt)2": {"fastest_at_400_°C": "Mo(PhEt)2 → Mo(cyclo[C(CH2)CHCHCHCHCH])(PhEt) + CH3", "log10 of a ceiling on the calculated channels' forward rate per second at 200, 300 and 400 °C": {"ωB97M-V": [-14.9, -8.8, -4.5], "PBE0-D3(BJ)": [-14.3, -8.4, -4.2], "r²SCAN-D4": [-11.4, -6.0, -2.1], "ωB97M(2)": [-17.5, -11.0, -6.4]}}, "HCOOH": {"fastest_at_400_°C": "HCOOH → H2O + CO", "log10 of the calculated channels' forward rate per second at 200, 300 and 400 °C": {"ωB97M-V": [-18.4, -13.1, -9.4], "PBE0-D3(BJ)": [-18.0, -12.8, -9.1], "r²SCAN-D4": [-16.7, -11.7, -8.2], "ωB97M(2)": [-18.3, -13.0, -9.3], "CCSD(T)": [-18.4, -13.1, -9.3]}}}}, "simulated_growth": {"about": "Simulated every 25 °C. Growth is the metal's atoms a nm² in the last cycle, and counts from 0.15. It's unlimited, as in chemical vapour deposition, if it's over 30 or if a dose of the precursor by itself still deposits over a quarter as much after 200 to 1,900 s of it, on the shared steps, which lack any traps or routes that this cycle's add. That deposit may then still be changing, by tenfold or more. What one reactant deposits otherwise is named at about that share, and etching is a net loss of the metal. Such rates assume an endless supply of gas. Self-limited growth needn't be saturated, since the cycle may clear the residues that stop a reactant by itself. A window is where growth is self-limited, the metal's share of the deposit is within 9 at.% of the film's, the precursor doesn't go on depositing with its residues, and no foreign solid is named. One is named only if it's favoured at the end of every dose (in unlimited growth, of the precursor's), among the elements and the incomplete set of compounds, nearly all binary, that were calculated. The face also has to hold over one atom a nm² of each of its foreign elements, even if only in whole ligands, so a solid may be favoured within a window too. Of several, the one that gains most for each of its atoms is named, though another may be more stable. Where the cycles swing, and no solid passes that test in all of them, one that passes it in over half of them is named. All four functionals put every checked deposition from a halide, a carbonyl or RuO4 too far uphill, by about half of its enthalpy's mean size, so a lack of growth, or etching, may be false even where they agree.", "doubt": "In the model all sites are alike, and each fragment and top has the best place that was found, so on this face every site can act as the step's edge, and the terraces have no paths of their own. As the precursor lands, a ligand already lets go of much of its hold on the metal, so its binding includes that, and its first barriers aren't those of the whole molecule. Whether a search finds such a form is partly chance, and can make similar precursors' binding differ by over 2 eV. The precursor's carbon has no sink in the model's main runs, so any that stays shuts the face, and limits the growth by assumption. A lack of deposition by the precursor alone, or a window's upper end, is therefore no sign that it's stable. Only bare C atoms and chains become graphite, so any other fragments can jam the face, and delay that by over 100 K. A functional was run so long at one temperature at most, so growth may start late at others too. Near or below the simulated amounts of C* and O*, DFT's layers rebuild the face or react, so their saturation is unsure, and a real face may go on reacting. Whether rev-vdW-DF2 has a window rests on which adsorbates are assumed to crowd each other.", "rev-vdW-DF2": {"outcomes": {"50 to 125 °C": "no growth of Mo, with solid MoC favoured", "150 to 325 °C": "no growth of Mo, with solid C favoured", "350 to 650 °C": "self-limited growth"}, "°C": [100, 150, 200, 250, 300], "Mo in a cycle": [0, 0, 0, 0, 0], "Mo from the precursor alone, with no sink for its carbon": [0, 0, 0, 0, 0, 0], "Mo from the precursor alone, if its residues can form solids, and its carbon graphite, with no barrier": [0, 0, 2.3, 120000, 120000], "C left in broken ligands by its first dose": [16, 12], "at_325_°C_where_the_cycles_give_no_growth": {"left_on_each_nm2": {"O*": 9.6, "C2*": 2.1, "CCCHCCC*": 2.0}}}, "r²SCAN+rVV10": {"outcomes": {"50 to 150 °C": "no growth of Mo, with solid C favoured", "175 to 200 °C": "no growth of Mo, with solid MoC favoured", "225 °C": "self-limited growth, with solid MoC favoured", "250 to 350 °C": "self-limited growth, with solid MoO2 favoured", "375 to 650 °C": "self-limited growth"}, "°C": [100, 150, 200, 250, 300], "Mo in a cycle": [0, 0], "Mo from the precursor alone, with no sink for its carbon": [0, 0, 0.0057, 0, 0, 0, 0], "Mo from the precursor alone, if its residues can form solids, and its carbon graphite, with no barrier": [0, 0], "at_200_°C_where_the_cycles_give_no_growth": {"most_limiting_step": "CO* → CO(g), in the dose and purge of HCOOH. Its barrier on the bare face is 2.42 eV. Made ten times faster both ways, it raises the growth a few cycles later from 0.032 to 0.13, the most of 42 tried that pile up no residue. Over the last 20 of 200 more cycles the mean growth is 0.13 with that haste, and 0.032 without."}}, "optB88-vdW": {"outcomes": {"50 to 75 °C": "no growth of Mo, with solid C favoured", "100 to 150 °C": "no growth of Mo, with solid MoC favoured", "175 to 350 °C": "no growth of Mo, with solid C favoured", "375 to 575 °C": "unlimited growth, with solid MoC favoured; the precursor by itself deposits more if its residues can form Mo2C", "600 °C": "unlimited growth, with solid MoC favoured; the precursor by itself deposits more if its residues can form MoC", "625 to 650 °C": "unlimited growth, with solid MoC favoured"}, "°C": [100, 150, 200, 250, 300], "Mo in a cycle": [0, 0.015, 0, 0, 0, 0], "Mo from the precursor alone, with no sink for its carbon": [0, 0.0067, 0, 0, 0, 0, 0], "the same if its residues can form solids": [0, 0.0067, 0, 0, 0, 0], "Mo from the precursor alone, if its residues can form solids, and its carbon graphite, with no barrier": [0, 120000], "where_the_layer_swings_from_cycle_to_cycle_so_that_the_last_ones'_mean_is_given": "150 °C", "C left in broken ligands by its first dose": [16, 12], "at_350_°C_where_the_cycles_give_no_growth": {"left_on_each_nm2": {"O*": 9.3, "CCCHCCC*": 1.4, "cyclo[C(CC)CCCHCHCH]*": 0.37}, "Mo in a cycle, as the mean of the last 20 of 200 more": 7.6}}, "RPBE": {"outcomes": {"50 °C": "unlimited growth, with solid Mo2C favoured", "75 to 275 °C": "no growth of Mo, with solid C favoured", "300 to 400 °C": "no growth of Mo, with solid C favoured; the precursor by itself deposits more if its residues can form Mo2C", "425 to 650 °C": "unlimited growth, with solid Mo2C favoured; the precursor by itself deposits more if its residues can form Mo2C"}, "°C": [100, 150, 200, 250, 300], "Mo in a cycle": [0, 0, 0, 0, 0, 0, 0], "Mo from the precursor alone, with no sink for its carbon": [0, 0, 0, 0, 0, 0, 0], "the same if its residues can form solids": [0, 0, 0, 0, 34000, 68000, 120000], "Mo from the precursor alone, if its residues can form solids, and its carbon graphite, with no barrier": [0, 150000, 140000, 130000, 120000, 0, 120000], "earlier_cycles_that_did_grow_where_the_last_doesn't,_if_ten_or_more": {"75 °C": 24}, "C left in broken ligands by its first dose": [15, 15]}, "rev-vdW-DF2, if every adsorbate crowds every other": {"50 to 300 °C": "no growth of Mo, with solid C favoured", "325 to 350 °C": "no growth of Mo", "375 °C": "no growth of Mo; the precursor by itself deposits more if its residues can form Mo2C", "400 to 575 °C": "no growth of Mo, with solid MoO2 favoured; the precursor by itself deposits more if its residues can form Mo2C", "600 to 625 °C": "no growth of Mo, with solid MoO2 favoured", "650 °C": "no growth of Mo, with solid MoO2 favoured; the precursor by itself deposits more if its residues can form MoC"}}, "one_simulated_cycle": {"about": "Only the largest amounts are given.", "doses": [{"dose": "Mo(PhEt)2", "gases_given_off_less_taken_up": {"CO(g)": 6.1, "PhEt(g)": 2.4, "CO2(g)": 1.2}}, {"dose": "HCOOH", "gases_given_off_less_taken_up": {"HCOOH(g)": -15000000, "H2(g)": 15000000, "CO2(g)": 15000000, "CO(g)": 29}, "left_after_its_purge": {"O*": 22}}]}, "simulated_window_up_to_400_°C": {"optB88-vdW": "none", "RPBE": "none", "rev-vdW-DF2, if every adsorbate crowds every other": "none", "caveat": "Within rev-vdW-DF2's window, a long dose of the precursor by itself favours solid C. It might go on decomposing on that solid, which the model can't show, so a real window may end far lower.", "solids_within_a_cycle": "The model keeps such atoms on top, for another dose to remove, so a real film may be less pure, or that solid.", "self-limited growth, without the window's other conditions": {"optB88-vdW": "none", "RPBE": "none"}}}